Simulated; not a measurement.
{"formula": "La3Y13O24", "space_group": "C2", "property": "Pockels effect", "method": {"name": "r²SCAN perturbation theory for χ⁽²⁾, the Raman tensors, the Born charges and the vibrations at Γ, in a clamped cell at 0 K and at low optical frequency", "program": "The DFT code, with our own scripts for combining those by Veithen, Gonze and Ghosez's formula", "known_error": "In our tests on ten bulk crystals with gaps over 1.5 eV in r²SCAN, a main entry was typically 16% from the measured one and 0.6 to 1.3 times it, but three or four times off against films of AlN and GaN, and other entries were rougher."}, "notes": ["r is in Voigt's notation, with x along a, y along b and z normal to both. Symmetry gives the entries that aren't listed, and all change sign in the inverted crystal.", "Each largest value is over all polarisations of the light and directions of the field. The field's sense, which isn't given, is the one that makes r positive, and its parts' signs follow that.", "A field E changes the refractive index n by −n³rE/2.", "The electrons' and the ions' parts are given for the six largest entries only.", "The remaining notes are on the crystal's structure and ground state.", "The gap in r²SCAN is typically 20 to 30% too narrow, by our tests."], "values": {"largest_r_pm_per_V": 0.51, "largest_n3r_pm_per_V": 3.84, "largest_n3r_over_the_permittivity_along_the_field_pm_per_V": 0.28, "of_the_largest_r": {"light_polarised": "along z", "field": "along b", "electrons_part_pm_per_V": 0.12, "ions_part_pm_per_V": 0.4, "clamped_permittivity_along_the_field": 13.8, "vibrations_that_give_most": [{"frequency_cm-1": 356, "part_pm_per_V": -0.29, "kinetic_energy": "91% on O"}, {"frequency_cm-1": 335, "part_pm_per_V": 0.21, "kinetic_energy": "92% on O"}]}, "r_pm_per_V": {"r32": -0.51, "r61": 0.43, "r12": 0.41, "r43": -0.27, "r22": -0.16, "r41": 0.01, "r52": 0.0, "r63": 0.0}, "electrons_parts_pm_per_V": {"r32": -0.12, "r61": 0.19, "r12": 0.19, "r43": -0.12, "r22": -0.02, "r41": 0.01}, "ions_parts_pm_per_V": {"r32": -0.4, "r61": 0.23, "r12": 0.22, "r43": -0.15, "r22": -0.13, "r41": 0.01}, "refractive_indices_for_light_polarised": {"along b": 1.952, "at θ = 47° from z and φ = 180° from x": 1.953, "at θ = 43° from z and φ = 0° from x": 1.956}}, "structure": {"cell": {"a": 15.157, "b": 10.759, "c": 10.746, "beta": 134.78}, "sites": [["La", "2a", 0, 0, 0], ["La", "4c", 0.2199, 0.5264, 0.9707], ["Y", "2a", 0, 0.4899, 0], ["Y", "2b", 0, 0.0599, 0.5], ["Y", "2b", 0, 0.5624, 0.5], ["Y", "4c", 0.0048, 0.7742, 0.2538], ["Y", "4c", 0.0065, 0.2806, 0.2618], ["Y", "4c", 0.2191, 0.0282, 0.4716], ["Y", "4c", 0.2476, 0.7792, 0.7123], ["Y", "4c", 0.2492, 0.2751, 0.7792], ["O", "4c", 0.0971, 0.406, 0.7005], ["O", "4c", 0.0968, 0.6467, 0.9926], ["O", "4c", 0.098, 0.9076, 0.4873], ["O", "4c", 0.1056, 0.153, 0.2232], ["O", "4c", 0.1229, 0.1422, 0.771], ["O", "4c", 0.1275, 0.9043, 0.9759], ["O", "4c", 0.1298, 0.636, 0.478], ["O", "4c", 0.131, 0.4204, 0.2822], ["O", "4c", 0.1329, 0.3649, 0.0162], ["O", "4c", 0.134, 0.6855, 0.7497], ["O", "4c", 0.1421, 0.1761, 0.5242], ["O", "4c", 0.1487, 0.8749, 0.2736]], "relaxed_in": "r²SCAN", "starting_structure": "a guess, made by putting other elements into another crystal's structure, and relaxing or resizing it with learned potentials"}, "ground_state": {"method": "r²SCAN", "program": "dft", "energy_above_hull_meV_per_atom": 17, "magnetic_order": "none"}, "notes_on_the_results": {"notes": ["The electrons' response keeps r²SCAN's own gap, which is about 4.2 eV on its k-mesh, though a mesh can miss the band edges. The cell is clamped, as above its acoustic resonances, so the part that a piezoelectric strain adds is left out.", "The product n³r is largest for about the same light and field as r.", "The ratio of n³r to the clamped permittivity along the field is largest for about the same light and field as r."]}, "run_times": {"this_property": ["r²SCAN DFPT Raman tensors and χ⁽²⁾ with their ground state (40 atoms, 2×2×2 k-mesh, further k-points of its own for the field's response): 3.3 min on 16 vCPUs (AMD EPYC).", "r²SCAN DFPT Γ-point phonons, permittivity and Born charges with their ground state (40 atoms, 24 k-points, further k-points of its own for the field's response): 4.1 min on 16 vCPUs (AMD EPYC).", "Together these used 2.0 vCPU-hours."]}}